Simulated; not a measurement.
{"material": "amorphous Al₅₈Si₃₀Hf₁₂ oxide", "family": "amorphous high-κ oxides", "design": {"base": "Al", "second": "Hf", "second_percent": 12, "third": "Si", "third_percent": 30, "fourth": null, "fourth_percent": 0, "nitrogen": 0}, "nominal_atomic_percent": {"Al": 21.4, "Hf": 4.43, "O": 63.1, "Si": 11.07}, "method": "One cell of this glass, which learned potentials quenched from the melt and DFT then relaxed. One cell's values scatter about the glass's. Springs kept the hot anions from pairing. So fast a quench leaves more disorder than a real glass has, and the composition may really crystallise or unmix. VASP then calculated the cells in r²SCAN+rVV10 at one k-point, without spin. A cell counts as relaxed if no force is over 0.15 eV/Å. A learned potential proposes how the ions follow a strain or a field, and directions in which it slides are pinned. That can leave one cell's modulus a fifth too high. The moduli are Voigt's averages, an upper bound. Neighbours are counted within 1.32 times the cation's usual distance to its three nearest anions, and their means are over the cations. The mean bond length averages each kind of bond's median. The formation energy is from the elements' crystals and molecules, whose runs had their own cutoff and k-meshes, with no correction. The electrons' responses are plain r²SCAN's. The spectrum is of independent electrons on a finer mesh, with the empty bands raised by HSE06's shift. Tauc's line is fitted where α is 30,000 to 200,000 per cm, and no gap is given where it ends well below the cells' lowest transitions. The index is at 633 nm, from ε∞ in a finite field, with that spectrum's dispersion.", "check_against_measurements": {"summary": "Against measurements on dense films and bulk glasses of oxides and oxynitrides, this method's mean error, and its root-mean-square error in a change, were: density 1% low and 5% (45 cases); Young's modulus 18% low and 21% (29 cases); index 1% high and 3% (34 cases); dielectric constant κ 3% low and 37% (76 cases); Tauc gap 13% low and 23% (31 cases, and 1 with no value). Over amorphous materials of all sorts, they were 1% high and 2% for 50 bond lengths, and 1% high and 13% for 53 coordination numbers. No formation energy or thermal conductivity was compared.", "properties": {"density": {"bar": "met", "least_change_taken_as_resolved": "12%"}, "Young's modulus": {"bar": "missed, with an error in a change of 21% (23% among films), against a bar of 11% and 64% for predicting no change", "least_change_taken_as_resolved": "26%"}, "refractive index": {"bar": "missed, with an error in a change of 4.1% among films, against a bar of 3.5% and 19% for predicting no change", "least_change_taken_as_resolved": "7%"}, "dielectric constant κ": {"bar": "missed, with an error in a change of 37% (45% among films), against a bar of 15% and 90% for predicting no change", "least_change_taken_as_resolved": "57%"}, "Tauc gap": {"bar": "missed, with an error in a change of 23%, against a bar of 9% and 39% for predicting no change", "least_change_taken_as_resolved": "26%"}, "mean bond length": {"bar": "missed, with an error in a change of 2.7% among films, against a bar of 2% and 22% for predicting no change", "least_change_taken_as_resolved": "4%"}, "mean coordination number": {"bar": "missed, with an error in a change of 13% (15% among films), against a bar of 10% and 69% for predicting no change", "least_change_taken_as_resolved": "17%"}}}, "atoms_in_the_cell": {"Al": 22, "Hf": 5, "O": 65, "Si": 11}, "density_g_per_cm3": 3.895, "youngs_modulus_gpa": 134.995, "mean_coordination": 4.5, "mean_bond_length_angstrom": 1.799, "formation_energy_ev_per_atom": -3.194, "bulk_modulus_gpa": 96.209, "shear_modulus_gpa": 53.31, "failures": [], "structure_from_the_learned_potential": {"cubic_cell_side_angstrom": 10.666, "positions_angstrom": {"Al": [[5.864, 9.456, 3.97], [1.527, 1.264, 2.263], [6.131, 9.859, 9.615], [1.56, 4.809, 9.987], [7.127, 7.128, 0.524], [7.5, 9.117, 7.121], [3.667, 7.821, 3.726], [6.202, 6.07, 3.395], [7.974, 3.416, 2.475], [1.586, 6.768, 2.123], [9.602, 6.583, 3.89], [0.619, 1.744, 9.984], [9.398, 9.89, 9.557], [9.629, 0.644, 1.828], [0.697, 9.238, 3.711], [0.364, 4.377, 2.196], [1.169, 7.984, 9.932], [7.104, 2.196, 10.157], [9.728, 8.279, 1.511], [4.242, 0.762, 2.871], [3.55, 5.854, 8.723], [4.198, 4.908, 5.828]], "Hf": [[7.477, 1.313, 4.574], [9.826, 7.049, 7.461], [4.391, 9.583, 6.583], [7.745, 4.919, 5.53], [3.539, 2.32, 8.32]], "O": [[8.643, 7.043, 1.206], [5.079, 6.107, 7.763], [4.734, 3.437, 6.933], [1.811, 2.519, 7.501], [9.97, 3.361, 7.168], [9.57, 5.44, 8.603], [6.933, 6.574, 9.603], [8.062, 3.299, 4.416], [2.748, 1.341, 3.761], [7.225, 4.215, 7.313], [5.038, 9.981, 2.14], [1.487, 3.088, 2.74], [2.0, 8.236, 3.2], [2.876, 5.477, 7.037], [6.539, 8.821, 0.375], [0.865, 7.1, 6.529], [3.357, 3.88, 4.641], [4.535, 10.535, 9.952], [5.647, 0.723, 4.075], [6.854, 0.543, 0.279], [9.341, 9.865, 0.758], [5.862, 2.331, 8.872], [0.433, 5.847, 3.231], [5.908, 6.399, 1.56], [3.251, 6.646, 4.999], [10.256, 0.64, 9.261], [6.888, 1.778, 6.443], [7.921, 6.081, 3.719], [2.817, 0.333, 1.454], [1.394, 5.189, 1.007], [5.723, 8.674, 8.204], [10.249, 8.339, 9.137], [0.746, 9.602, 5.367], [2.394, 1.37, 9.847], [2.169, 9.381, 10.03], [7.562, 7.279, 7.228], [0.915, 2.771, 5.133], [9.399, 6.097, 5.644], [9.402, 4.105, 1.918], [0.318, 0.078, 2.875], [5.486, 7.688, 3.687], [7.367, 9.756, 2.831], [1.732, 6.432, 9.244], [4.34, 4.474, 1.012], [5.803, 5.39, 5.107], [8.505, 2.909, 9.413], [9.269, 9.095, 6.776], [3.954, 0.643, 7.288], [4.708, 2.13, 1.934], [0.674, 7.771, 0.955], [3.132, 8.178, 7.157], [0.346, 3.522, 9.602], [4.032, 9.416, 4.615], [0.249, 1.639, 1.024], [3.42, 6.658, 2.17], [4.127, 6.675, 10.218], [8.326, 1.614, 2.547], [6.826, 3.246, 0.842], [8.953, 0.106, 4.924], [3.095, 4.182, 9.315], [9.941, 8.239, 3.299], [7.754, 9.935, 8.751], [6.402, 9.517, 5.796], [10.56, 0.899, 6.743], [6.245, 4.212, 2.888]], "Si": [[5.42, 3.495, 1.675], [2.441, 6.927, 6.39], [10.092, 10.268, 5.944], [2.245, 2.863, 4.206], [6.275, 7.02, 8.252], [4.396, 6.089, 0.992], [6.258, 2.926, 7.366], [0.477, 2.376, 6.628], [3.035, 10.618, 10.519], [6.533, 10.058, 1.484], [9.594, 3.828, 8.696]]}}, "structure_relaxed_by_dft": {"cubic_cell_side_angstrom": 10.652, "positions_angstrom": {"Al": [[5.86, 9.44, 3.959], [1.522, 1.263, 2.262], [6.123, 9.84, 9.592], [1.554, 4.805, 9.973], [7.119, 7.108, 0.514], [7.495, 9.1, 7.098], [3.664, 7.818, 3.717], [6.195, 6.06, 3.4], [7.953, 3.412, 2.488], [1.588, 6.762, 2.124], [9.598, 6.573, 3.895], [0.618, 1.744, 9.97], [9.382, 9.884, 9.54], [9.608, 0.647, 1.828], [0.695, 9.232, 3.71], [0.362, 4.374, 2.191], [1.164, 7.975, 9.918], [7.094, 2.189, 10.15], [9.713, 8.268, 1.507], [4.226, 0.746, 2.876], [3.538, 5.85, 8.705], [4.2, 4.897, 5.829]], "Hf": [[7.466, 1.309, 4.569], [9.817, 7.05, 7.455], [4.39, 9.57, 6.567], [7.746, 4.923, 5.537], [3.543, 2.318, 8.321]], "O": [[8.644, 7.025, 1.181], [5.062, 6.089, 7.738], [4.726, 3.432, 6.925], [1.821, 2.509, 7.477], [9.958, 3.379, 7.163], [9.547, 5.449, 8.61], [6.917, 6.546, 9.583], [8.046, 3.296, 4.419], [2.733, 1.334, 3.764], [7.218, 4.21, 7.316], [5.031, 9.959, 2.133], [1.491, 3.088, 2.725], [1.995, 8.228, 3.199], [2.863, 5.461, 7.022], [6.534, 8.8, 0.364], [0.865, 7.108, 6.515], [3.357, 3.877, 4.635], [4.538, 10.532, 9.946], [5.639, 0.723, 4.062], [6.857, 0.538, 0.275], [9.328, 9.853, 0.754], [5.852, 2.33, 8.87], [0.44, 5.838, 3.233], [5.907, 6.385, 1.559], [3.254, 6.637, 4.986], [10.249, 0.637, 9.237], [6.879, 1.764, 6.442], [7.915, 6.072, 3.723], [2.808, 0.322, 1.459], [1.395, 5.189, 1.008], [5.719, 8.653, 8.184], [10.232, 8.336, 9.13], [0.755, 9.597, 5.366], [2.39, 1.37, 9.84], [2.174, 9.362, 10.01], [7.553, 7.259, 7.204], [0.893, 2.795, 5.111], [9.404, 6.095, 5.642], [9.383, 4.101, 1.925], [0.309, 0.082, 2.876], [5.48, 7.676, 3.687], [7.364, 9.725, 2.825], [1.723, 6.426, 9.228], [4.327, 4.467, 1.011], [5.799, 5.38, 5.109], [8.491, 2.902, 9.41], [9.263, 9.081, 6.769], [3.976, 0.641, 7.291], [4.684, 2.12, 1.938], [0.675, 7.765, 0.956], [3.143, 8.155, 7.152], [0.348, 3.516, 9.589], [4.022, 9.413, 4.598], [0.243, 1.635, 1.022], [3.418, 6.654, 2.166], [4.121, 6.67, 10.196], [8.303, 1.611, 2.545], [6.811, 3.234, 0.852], [8.942, 0.095, 4.91], [3.089, 4.177, 9.301], [9.927, 8.226, 3.297], [7.743, 9.917, 8.731], [6.396, 9.503, 5.779], [10.531, 0.919, 6.726], [6.224, 4.208, 2.893]], "Si": [[5.402, 3.483, 1.68], [2.437, 6.914, 6.374], [10.081, 10.26, 5.94], [2.24, 2.865, 4.199], [6.263, 6.999, 8.229], [4.393, 6.082, 0.986], [6.248, 2.92, 7.361], [0.477, 2.392, 6.615], [3.032, 10.604, 10.508], [6.528, 10.037, 1.476], [9.575, 3.836, 8.696]]}}, "run_times": ["melt and quench on the learned potential PET-MAD-S 1.6 (with VASP's single points, to correct its pressure), 6 runs (98 to 103 atoms): 6,064 to 7,390 s each on 4 vCPUs (AMD EPYC).", "r²SCAN+rVV10 relaxation in VASP, 6 runs (98 to 103 atoms): 224 to 762 s each on 16 vCPUs (AMD EPYC, Intel Xeon).", "r²SCAN response to a field in VASP, 4 runs (98 to 103 atoms): 603 to 1,647 s each on 16 vCPUs (AMD EPYC, Intel Xeon).", "r²SCAN+rVV10 force constants in VASP, 4 runs (98 to 103 atoms): 425 to 658 s each on 16 vCPUs (AMD EPYC).", "r²SCAN+rVV10 elastic constants in VASP, 6 runs (98 to 103 atoms): 649 to 2,058 s each on 16 vCPUs (AMD EPYC, Intel Xeon).", "HSE06 levels in VASP, 4 runs (98 to 103 atoms): 121 to 218 s each on 16 vCPUs (AMD EPYC, Intel Xeon).", "r²SCAN optical spectrum in VASP, 4 runs (98 to 103 atoms): 368 to 830 s each on 16 vCPUs (AMD EPYC, Intel Xeon).", "r²SCAN response to a field in VASP (again, by damped steps, as the Born charges had missed their sum rule) (98 atoms): 1,940 s on 16 vCPUs (AMD EPYC)."]}